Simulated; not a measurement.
{"formula": "Ca3SiO5", "space_group": "P6_3mc", "property": "spin–orbit splittings at the band edges", "method": {"name": "r²SCAN with spin–orbit coupling", "program": "dft", "known_error": "In our tests on 11 semiconductors with no atom heavier than tellurium, r²SCAN's split-off energies were typically 5% under the measured ones (in Carrier and Wei, arXiv:cond-mat/0403409), while its gaps are usually too narrow, and its spin splittings have had only one test against measurement (Sakano et al., arXiv:1205.3005)."}, "notes": ["The bands, and so the gap, were made self-consistent with spin–orbit coupling, with no atom moved.", "The remaining notes are on the crystal's structure and ground state.", "The gap in r²SCAN is typically 20 to 30% too narrow, by our tests."], "structure": {"cell": {"a": 7.193, "c": 5.464}, "sites": [["Ca", "6c", 0.1511, 0.8489, 0], ["Si", "2b", "1/3", "2/3", 0.464], ["O", "2a", 0, 0, 0.2573], ["O", "2b", "1/3", "2/3", 0.161], ["O", "6c", 0.2095, 0.7905, 0.5631]], "relaxed_in": "r²SCAN", "starting_structure": "a calculated one from the Materials Project"}, "values": {"r²SCAN_gap_without_the_coupling_eV": 3.37, "r²SCAN_gap_with_the_coupling_eV": 3.37, "valence_top_at": "K", "conduction_bottom_at": "Γ", "valence_spin_splitting_meV": 0, "conduction_spin_splitting_meV": 0, "conduction_spin_splitting_coefficient_α_eV_Å": "under 0.05"}, "ground_state": {"method": "r²SCAN", "program": "dft", "energy_above_hull_meV_per_atom": 28, "magnetic_order": "none"}, "notes_on_the_results": {"notes": ["Without the coupling, neither edge is a threefold level that lies clear of the other bands, so no split-off energy is given.", "Spins at the valence edge: the band's two branches lie within 1 meV of each other. The edge is a valley away from the k-points at which time reversal makes them meet, so it has no linear coefficient.", "Spins at the conduction edge: the band's two branches lie within 1 meV of each other. Near Γ they have no splitting that is linear in k, or one with a coefficient under 0.05 eV Å.", "The remaining notes are on the crystal's structure and ground state.", "Another structure of this formula, one from the Materials Project in space group P-1, lies 12 meV per atom below the crystal."]}, "run_times": {"this_property": ["r²SCAN+SOC single point with band energies (18 atoms, 80 k-points, with a search for the band edges over many further k-points): 34 s on 16 vCPUs (AMD EPYC)."]}}